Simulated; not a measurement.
{"formula": "Y2NiCoO6", "space_group": "P2_1/c", "property": "phonon spectrum", "method": {"name": "harmonic phonons by finite displacements in r²SCAN+U", "program": "The DFT code for the forces and phonopy 4.13 for the interpolation, with our own scripts for the force constants and sums", "known_error": "In our tests of r²SCAN on magnetic insulators, mostly with a U, the highest optical frequency at Γ, without any longitudinal shift, was typically 1% from the measured one and at worst 35% (17 crystals), and the entropy, which lacks the spins' part, up to 22% too low (4)."}, "notes": ["The force constants are from frozen waves at 8 distinct wavevectors, on a superlattice that is at least 10 Å across.", "The LO–TO splitting is from Born charges and ε∞ found by perturbation theory with PBEsol+U, on the crystal as relaxed in PBEsol+U, with a U of 3.32 eV on Co and 6.2 eV on Ni, so the longitudinal modes and the highest frequency are less sure than the rest.", "The optical frequencies at Γ are without the shift of the longitudinal modes.", "The sums over the modes are given whether or not the crystal survives to each temperature, and leave out anharmonicity, thermal expansion and the spins' part.", "An instability between the calculated wavevectors could be missed, as could a weak one to a uniform strain.", "The Debye temperature is that of a Debye spectrum with the same mean frequency, and can lie far from the usual one, which rests on the sound waves.", "The dispersion's lines are in the reciprocal axes of the conventional cell, and run from Γ up to the wave that doubles the primitive cell. A point with * is interpolated, which is least sure for the lowest branches, and can make a real mode imaginary. At ζ = 0 the longitudinal modes have their shift for that direction.", "Wavevectors q are in the reciprocal axes of the conventional cell.", "The remaining notes are on the crystal's structure and ground state.", "In our tests on oxides, the gap in r²SCAN with a U missed measured ones by 0.5 eV on average, and was about as often too wide as too narrow.", "r²SCAN+U can choose the wrong magnetic order, or give one to a crystal that really has none."], "caution": "The crystal's structure or ground state is in some doubt; see the notes after the results.", "structure": {"cell": {"a": 5.192, "b": 5.53, "c": 9.048, "beta": 124.8}, "sites": [["Y", "4e", 0.23, 0.0719, 0.7493], ["Ni", "2a", 0, 0, 0], ["Co", "2d", 0.5, 0, 0.5], ["O", "4e", 0.1529, 0.1886, 0.4501], ["O", "4e", 0.2617, 0.7064, 0.4465], ["O", "4e", 0.3597, 0.0315, 0.2582]], "relaxed_in": "r²SCAN+U (U = 2.4 eV on Ni and 2.3 eV on Co)", "starting_structure": "a calculated one from the Alexandria database"}, "values": {"has_imaginary_modes": false, "highest_frequency_cm-1": 659, "optical_frequencies_at_gamma_cm-1": [114, 138, 146, 151, 166, 178, 182, 185, 187, 187, 200, 201, 214, 215, 234, 272, 275, 281, 282, 282, 296, 301, 303, 306, 313, 319, 336, 342, 350, 365, 386, 407, 409, 416, 422, 425, 426, 447, 469, 474, 479, 489, 493, 503, 504, 523, 523, 528, 528, 542, 547, 550, 562, 568, 570, 593, 605], "highest_longitudinal_frequency_at_gamma_cm-1": 659, "frequencies_at_zone_boundary_cm-1": {"q = (0, 0, 1/2)": [79, 79, 92, 92, 136, 136, 155, 155, 165, 165, 184, 184, 197, 197, 204, 204, 241, 241, 268, 268, 274, 274, 289, 289, 300, 300, 311, 311, 339, 339, 345, 345, 386, 386, 410, 410, 413, 413, 428, 428, 466, 466, 488, 488, 494, 494, 502, 502, 519, 519, 534, 534, 538, 538, 562, 562, 576, 576, 628, 628], "q = (0, 1/2, 0)": [97, 97, 115, 115, 142, 142, 152, 152, 166, 166, 170, 170, 179, 179, 228, 228, 235, 235, 249, 249, 262, 262, 272, 272, 299, 299, 321, 321, 329, 329, 349, 349, 392, 392, 407, 407, 440, 440, 453, 453, 462, 462, 480, 480, 491, 491, 510, 510, 515, 515, 528, 528, 553, 553, 566, 566, 594, 594, 600, 600], "q = (1/2, 1/2, 1/2)": [100, 100, 122, 122, 135, 135, 138, 138, 156, 156, 184, 184, 195, 195, 211, 211, 224, 224, 251, 251, 269, 269, 283, 283, 285, 285, 315, 315, 337, 337, 363, 363, 400, 400, 401, 401, 429, 429, 438, 438, 453, 453, 461, 461, 497, 497, 507, 507, 515, 515, 553, 553, 554, 554, 571, 571, 581, 581, 597, 597], "q = (0, 1/2, 1/2)": [104, 104, 109, 109, 126, 126, 127, 127, 175, 175, 176, 176, 223, 223, 232, 232, 238, 238, 255, 255, 258, 258, 265, 265, 268, 268, 316, 316, 332, 332, 362, 362, 387, 387, 418, 418, 426, 426, 454, 454, 474, 474, 488, 488, 489, 489, 512, 512, 514, 514, 531, 531, 538, 538, 550, 550, 583, 583, 629, 629], "q = (1/2, 1/2, 0)": [106, 106, 115, 115, 123, 123, 136, 136, 164, 164, 171, 171, 207, 207, 217, 217, 242, 242, 258, 258, 264, 264, 269, 269, 290, 290, 296, 296, 344, 344, 374, 374, 386, 386, 407, 407, 426, 426, 436, 436, 460, 460, 467, 467, 485, 485, 503, 503, 513, 513, 537, 537, 564, 564, 573, 573, 585, 585, 610, 610], "q = (1/2, 0, 1/2)": [106, 106, 108, 108, 120, 120, 151, 151, 159, 159, 187, 187, 197, 197, 221, 221, 232, 232, 261, 261, 266, 266, 276, 276, 297, 297, 311, 311, 326, 326, 366, 366, 384, 384, 413, 413, 428, 428, 447, 447, 453, 453, 468, 468, 481, 481, 498, 498, 505, 505, 549, 549, 556, 556, 577, 577, 597, 597, 610, 610], "q = (1/2, 0, 0)": [110, 116, 118, 125, 128, 130, 139, 144, 154, 155, 158, 159, 228, 228, 236, 240, 240, 242, 244, 246, 248, 259, 269, 271, 271, 289, 310, 312, 324, 352, 367, 371, 377, 379, 411, 413, 424, 431, 445, 446, 447, 457, 478, 479, 482, 485, 496, 510, 513, 519, 530, 541, 544, 556, 570, 578, 585, 587, 627, 630]}, "dispersion_cm-1": {"(ζ, 0, 0)": {"ζ = 0": [0, 0, 0, 114, 138, 146, 151, 166, 178, 182, 185, 187, 187, 200, 214, 215, 224, 234, 272, 275, 282, 282, 290, 301, 301, 303, 313, 319, 330, 336, 343, 350, 365, 387, 407, 409, 416, 422, 425, 426, 447, 469, 476, 479, 489, 503, 504, 523, 523, 526, 528, 535, 542, 547, 550, 562, 570, 582, 605, 637], "ζ = 1/4*": [70, 77, 110, 126, 132, 137, 147, 155, 160, 160, 172, 192, 201, 206, 207, 214, 227, 238, 251, 265, 268, 280, 280, 294, 295, 304, 309, 314, 327, 334, 361, 367, 375, 386, 404, 415, 416, 422, 423, 443, 461, 461, 473, 478, 487, 496, 499, 512, 516, 519, 536, 541, 543, 548, 566, 572, 576, 588, 611, 633], "ζ = 1/2": [110, 116, 118, 125, 128, 130, 139, 144, 154, 155, 158, 159, 228, 228, 236, 240, 240, 242, 244, 246, 248, 259, 269, 271, 271, 289, 310, 312, 324, 352, 367, 371, 377, 379, 411, 413, 424, 431, 445, 446, 447, 457, 478, 479, 482, 485, 496, 510, 513, 519, 530, 541, 544, 556, 570, 578, 585, 587, 627, 630]}, "(0, ζ, 0)": {"ζ = 0": [0, 0, 0, 114, 138, 146, 152, 166, 178, 182, 185, 187, 187, 200, 201, 214, 216, 241, 272, 276, 281, 282, 283, 296, 303, 306, 313, 317, 327, 336, 342, 350, 365, 386, 407, 409, 416, 422, 425, 440, 466, 469, 474, 479, 493, 502, 503, 504, 523, 528, 528, 533, 542, 550, 562, 568, 570, 593, 598, 631], "ζ = 1/4*": [51, 64, 94, 117, 134, 143, 152, 159, 166, 168, 177, 188, 191, 196, 215, 217, 221, 223, 262, 268, 270, 275, 281, 284, 304, 306, 314, 321, 325, 335, 344, 352, 375, 391, 402, 414, 429, 429, 438, 441, 467, 472, 473, 484, 487, 497, 500, 506, 509, 531, 534, 540, 548, 549, 562, 562, 578, 593, 598, 621], "ζ = 1/2": [97, 97, 115, 115, 142, 142, 152, 152, 166, 166, 170, 170, 179, 179, 228, 228, 235, 235, 249, 249, 262, 262, 272, 272, 299, 299, 321, 321, 329, 329, 349, 349, 392, 392, 407, 407, 440, 440, 453, 453, 462, 462, 480, 480, 491, 491, 510, 510, 515, 515, 528, 528, 553, 553, 566, 566, 594, 594, 600, 600]}, "(0, 0, ζ)": {"ζ = 0": [0, 0, 0, 114, 138, 146, 151, 166, 178, 182, 185, 187, 187, 201, 214, 215, 230, 234, 272, 275, 281, 282, 282, 299, 301, 303, 313, 319, 334, 336, 344, 350, 365, 387, 407, 409, 416, 422, 426, 431, 447, 469, 479, 489, 490, 501, 503, 504, 523, 526, 528, 529, 542, 547, 550, 562, 568, 570, 605, 659], "ζ = 1/4*": [41, 48, 77, 107, 129, 138, 149, 166, 172, 177, 182, 192, 193, 200, 203, 215, 236, 239, 263, 275, 276, 280, 282, 296, 297, 302, 313, 319, 332, 342, 345, 346, 374, 387, 410, 412, 412, 416, 428, 429, 453, 473, 480, 491, 491, 500, 500, 509, 512, 527, 529, 530, 540, 544, 556, 564, 569, 576, 611, 650], "ζ = 1/2": [79, 79, 92, 92, 136, 136, 155, 155, 165, 165, 184, 184, 197, 197, 204, 204, 241, 241, 268, 268, 274, 274, 289, 289, 300, 300, 311, 311, 339, 339, 345, 345, 386, 386, 410, 410, 413, 413, 428, 428, 466, 466, 488, 488, 494, 494, 502, 502, 519, 519, 534, 534, 538, 538, 562, 562, 576, 576, 628, 628]}}, "density_of_states": {"bin_width_cm-1": 40, "percent_of_modes": [0, 1, 5, 9, 7, 8, 10, 8, 6, 5, 8, 8, 10, 8, 7, 3, 0]}, "mean_frequency_cm-1": 351, "mean_frequency_by_element_cm-1": {"Y": 182, "Ni": 247, "Co": 340, "O": 427}, "debye_temperature_of_the_mean_frequency_K": 674, "widest_gap_cm-1": 0, "zero_point_energy_meV_per_atom": 65.3, "vibrational_free_energy_meV_per_atom": {"50 K": 65, "100 K": 64, "200 K": 57, "298 K": 42, "600 K": -41, "1000 K": -205}, "vibrational_entropy_J_per_K_mol_atoms": {"50 K": 0.7, "100 K": 3.6, "200 K": 11.1, "298 K": 18.0, "600 K": 33.2, "1000 K": 45.4}, "isochoric_heat_capacity_J_per_K_mol_atoms": {"50 K": 2.0, "100 K": 6.9, "200 K": 15.1, "298 K": 19.3, "600 K": 23.3, "1000 K": 24.3}, "isochoric_specific_heat_at_298_K_J_per_g_K": 0.494, "mean_on_site_force_constant_N_per_m": {"Y": 211, "Ni": 239, "Co": 476, "O": 187}, "rms_displacement_along_one_axis_at_298_K_Å": {"Y": 0.066, "Ni": 0.061, "Co": 0.054, "O": 0.074}, "rms_displacement_along_one_axis_at_0_K_Å": {"Y": 0.035, "Ni": 0.037, "Co": 0.033, "O": 0.054}, "rms_displacement_by_axis_at_298_K_Å": {"Y": {"a": 0.069, "b": 0.063, "c": 0.067}, "Ni": {"a": 0.062, "b": 0.062, "c": 0.059}, "Co": {"a": 0.054, "b": 0.054, "c": 0.053}, "O": {"a": 0.074, "b": 0.073, "c": 0.073}}}, "ground_state": {"method": "r²SCAN+U", "program": "dft", "energy_above_hull_meV_per_atom": 0, "magnetic_order": "ferromagnetic"}, "notes_on_the_results": {"notes": ["The zone's boundary is listed only where a wave doubles the cell. The softest mode there has 52% of its kinetic energy on Y, 22% on O, 13% on Ni and 12% on Co, and moves the atoms mostly along a.", "The spectrum has no gap wider than 6 cm⁻¹.", "The forces are those of its calculated ferromagnetic order at 0 K.", "The remaining notes are on the crystal's structure and ground state.", "Learned potentials relaxed some other structures of this formula and put them higher, and DFT didn't calculate them, so one may still be lower."]}, "run_times": {"this_property": ["r²SCAN+U single point, 145 runs (spin-polarised): from 51 s (20 atoms, 256 k-points) to 11 min (40 atoms, 128 k-points) on 16 vCPUs, summing to 11 h.", "PBEsol+U single point, 4 runs (20 atoms, spin-polarised): from 15 s (24 k-points, light settings) to 33 s (48 k-points) on 4 vCPUs (Intel Xeon), summing to 99 s.", "PBEsol+U single point (20 atoms, 200 k-points, spin-polarised): 10 s on 16 vCPUs (AMD EPYC).", "PBEsol+U search for the lowest filling of the orbitals, 2 runs (20 atoms, 12 k-points, spin-polarised, light settings): 20 to 76 s each on 4 vCPUs.", "PBEsol+U relaxation (20 atoms, 48 k-points, spin-polarised, 6 steps): 9 s on 16 vCPUs (AMD EPYC).", "PBEsol+U single point with band energies, 3 runs (20 atoms, 200 k-points, spin-polarised): from 9 s (bands at 9 k-points) to 33 s (bands at 39 k-points) on 16 vCPUs, summing to 60 s.", "PBEsol+U DFPT permittivity and Born charges with their ground state (20 atoms, 96 k-points, further k-points of its own for the field's response, spin-polarised): 4.7 min on 16 vCPUs (Intel Xeon).", "phonopy, phonon spectrum and thermal properties from given force constants (20 atoms): 18 s on 4 vCPUs (Intel Xeon).", "phonopy, phonon density of states from given force constants (20 atoms): 6 s on 4 vCPUs (Intel Xeon).", "phonopy, phonon dispersion from given force constants (20 atoms): 1 s on 4 vCPUs (Intel Xeon).", "Together these used 185 vCPU-hours."]}}